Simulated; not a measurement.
{"formula": "Ag7S2F2", "space_group": "C2/m", "property": "relaxed structure and formation energy", "method": {"name": "r²SCAN", "program": "dft", "known_error": "On compounds other than oxides and halides in our tests, it missed measured formation enthalpies by 0.06 eV per atom and volumes by 1.6% on average. Its competing phases and elements may have used any of our builds. Put on one zero, their energies agreed within 0.13 meV per atom in nine of ten, but about one magnetic run in fifty ended in another state."}, "notes": ["A learned potential took the relaxation's first steps, and DFT finished it. No distortion of lower symmetry was looked for, except any that an order of spins or orbitals brings, so the crystal may be unstable against one.", "The hull is built from a list of measured and predicted phases of these elements, in the same method. Most of those were relaxed by a learned potential and then loosely by DFT, which in a few left the potential's cell as it was.", "In our tests the cohesive energies of 22 transition metals missed by 0.4 eV per atom on average, and a compound carries its elements' errors in proportion.", "The states at the Fermi level are averaged over about 0.1 eV.", "A label such as Ag1 counts that element's sites, in the structure's order.", "The formation energy is relative to fcc Ag, orthorhombic S₈ and F₂ molecules.", "Our list of phases has no other structure of this formula, so none was compared."], "values": {"formation_energy_eV_per_atom": -0.44, "energy_above_hull_meV_per_atom": 79, "cohesive_energy_eV_per_atom": 2.96, "band_gap_eV": 0.0, "states_at_fermi_level_per_eV_per_atom": 0.09, "unenhanced_sommerfeld_coefficient_mJ_per_K2_per_mol_of_atoms": 0.21, "density_g_per_cm3": 7.42, "volume_Å3_per_atom": 17.44, "magnetic_order": "none", "dimensions_of_bonding": 3, "is_polar": false, "nearest_neighbours_Å": {"Ag–F": 2.31, "Ag–S": 2.36}, "neighbours": {"Ag1": "2 S at 2.36 Å (180° apart)", "Ag2": "2 S at 2.54 and 2.68 Å, 6 Ag at 2.69 to 2.99 Å and 2 F at 2.69 Å", "Ag3": "1 F at 2.31 Å, 2 S at 2.60 and 2.73 Å and 5 Ag at 2.77 to 3.06 Å [1 more S at 3.40 Å]", "S": "7 Ag at 2.36 to 2.73 Å", "F": "4 Ag (2 at 2.31 and 2 at 2.69 Å, the nearest two 167° apart)"}, "lowest_mixture_of_other_formulas": [{"formula": "Ag2S", "space_group": "Cmcm", "share_of_atoms": 0.455, "formation_energy_eV_per_atom": -0.125, "structure_is_from": "the Materials Project"}, {"formula": "Ag2F", "space_group": "P-3m1", "share_of_atoms": 0.364, "formation_energy_eV_per_atom": -0.847, "structure_is_from": "the Materials Project"}, {"formula": "Ag3SF2", "space_group": "Immm", "share_of_atoms": 0.182, "formation_energy_eV_per_atom": -0.845, "structure_is_from": "Alexandria"}], "energy_above_that_mixture_meV_per_atom": 79}, "structure": {"cell": {"a": 10.017, "b": 7.877, "c": 5.459, "beta": 117.03}, "sites": [["Ag", "2a", 0, 0, 0], ["Ag", "4i", 0.4768, 0, 0.2243], ["Ag", "8j", 0.2446, 0.3243, 0.2371], ["S", "4i", 0.2549, 0, 0.3307], ["F", "4h", 0, 0.2091, 0.5]], "relaxed_in": "r²SCAN", "before_relaxation": {"source": "a calculated one from the Alexandria database", "space_group": "C2/m", "cell": {"a": 10.147, "b": 7.982, "c": 5.552, "beta": 117.22}, "sites": [["Ag", "2a", 0, 0, 0], ["Ag", "4i", 0.4744, 0, 0.2226], ["Ag", "8j", 0.2434, 0.3227, 0.2396], ["S", "4i", 0.2548, 0, 0.333], ["F", "4h", 0, 0.2122, 0.5]]}}, "notes_on_the_results": {"notes": ["Through its 2 S, Ag1 shares corners with 12 Ag (Ag–S–Ag 85 to 169°). Through its 2 S and 2 F, Ag2 shares a face with 1 Ag, edges with 4 Ag, and corners with 6 Ag (Ag–S–Ag 67 to 169°). Through its 2 S and 1 F, Ag3 shares edges with 3 Ag, and corners with 9 Ag (Ag–S/F–Ag 61 to 167°).", "No lower state came from starting with parallel spins."]}, "run_times": {"relaxation_and_ground_state": ["The learned potential PET-MAD, first guess at the structure, which DFT may not use (11 atoms): 16 s on 4 vCPUs (AMD EPYC).", "r²SCAN single point, 2 runs (11 atoms): 25 s (180 k-points, light settings) and 29 s (48 k-points, spin-polarised) on 4 vCPUs (Intel Xeon).", "r²SCAN single point, 3 runs (11 atoms): from 6 s (180 k-points, spin-polarised, light settings) to 30 s (540 k-points) on 16 vCPUs, summing to 43 s.", "r²SCAN relaxation (11 atoms, 224 k-points, 6 steps): 12 s on 16 vCPUs (AMD EPYC).", "r²SCAN single point with band energies (11 atoms, 252 k-points, bands at 318 k-points): 11 s on 16 vCPUs (AMD EPYC).", "Together these used 22 vCPU-minutes."]}}